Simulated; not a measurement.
{"formula": "Na2Li2TcO4", "space_group": "C2/m", "property": "Bader charges", "method": {"name": "r²SCAN, with Bader's analysis of the density", "program": "our DFT code", "known_error": "In our tests on over 100 crystals, our DFT code's and VASP's mean charges of an element differed by 0.01 e in the median, and by about 0.3 e at most, in perchlorates, where our DFT code's match a calculation with all the electrons."}, "notes": ["Sites are numbered by element in the order of the structure's list, and are given only where an element's atoms differ by 0.05 e or more.", "A Bader charge is not an oxidation state: in a salt it's usually smaller, and in an alloy it also counts how the atoms share the space.", "Our own script averages the atoms' charges, and gives any maximum of the density on a bond between two like atoms of a non-metal or metalloid to those atoms.", "The remaining notes are on the crystal's structure and ground state.", "r²SCAN can choose the wrong magnetic order, or give one to a crystal that really has none."], "caution": "The crystal's structure or ground state is in some doubt; see the notes after the results.", "structure": {"cell": {"a": 10.764, "b": 3.109, "c": 7.689, "beta": 128.35}, "sites": [["Na", "4i", 0.1736, 0, 0.7853], ["Li", "4i", 0.3441, 0, 0.6213], ["Tc", "2a", 0, 0, 0], ["O", "4i", 0.2154, 0, 0.3022], ["O", "4i", 0.4376, 0, 0.111]], "relaxed_in": "r²SCAN", "starting_structure": "a calculated one from the Alexandria database"}, "values": {"mean_charges_e": {"Na": 0.86, "Li": 0.88, "Tc": 2.0, "O": -1.37}, "charges_of_unlike_sites_e": {"O1": -1.44, "O2": -1.3}, "mean_basin_volumes_Å3": {"Na": 8.8, "Li": 2.9, "Tc": 11.1, "O": 16.5}}, "ground_state": {"method": "r²SCAN", "program": "our DFT code", "energy_above_hull_meV_per_atom": 21, "magnetic_order": "antiferromagnetic"}, "notes_on_the_results": {"notes": ["The remaining notes are on the crystal's structure and ground state.", "In its magnetic order, a distortion shifts atoms by up to 0.03 Å, which is averaged out in the structure that is given.", "Without a U, the gap in r²SCAN of a compound with moments on an open d shell can be several times too narrow."]}, "run_times": {"this_property": ["Our DFT code, r²SCAN single point with Bader charges (36 atoms, 120 k-points, spin-polarised): 1.7 min on 16 vCPUs (Intel Xeon)."]}}